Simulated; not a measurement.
{"material": "amorphous SiO₂/largely crystalline HfO₂ with an oxide layer of 75% Y and 25% Sr", "family": "dipole layers between amorphous silica and largely crystalline hafnia", "design": {"dopant": "Sr", "codopant": "Y", "share": 75}, "added_cations_1e14_per_cm2": {"Sr": 1.81, "Y": 5.44}, "method": "Learned potentials made this structure. NEP89 quenched the two films, and PET-MAD relaxed them, and then, with every mass set to 25 u, melted the middle of the stack at 5000 K, held it at 3200 K for 4.5 ps, cooled it to 1400 K in 9 ps and then to 100 K, and relaxed it. r²SCAN at 500 eV (PAW, Γ point, dipole correction) then relaxed it for up to 12 steps, towards 0.12 eV/Å. Atoms tagged 0 stayed where the potentials put them, and those tagged 2 moved as one body. The undoped stacks' and crystalline oxides' values were calculated beforehand in the DFT code, with the same PAW files. A threshold shift is the vacuum step of a blank, which is the same stack with a layer of HfO₂, less this stack's.", "check_against_measurements": "This method missed its check: for six elements, differences between mean shifts were 0.32 V off, where 0.25 was allowed and predicting no change gives 0.44. That supports a large change's direction, and not its size. The other quantities are unchecked. Measured with Sr alone, in other stacks: the most negative of five caps of unknown dose (Kirsch et al., Applied Physics Letters, 2008), whose shifts were 0.25 to 0.6 V in size (Sivasubramani et al., VLSI Symposium 2007). Measured with Y alone, in other stacks: −0.14 V for 0.1 nm of its oxide, and −0.22 V for 0.7 nm (Zheng et al., IEEE Transactions on Electron Devices, 2022).", "limits": "There is no silicon channel, gate metal or fixed charge, and the layer was put at the interface by hand. The potentials have no explicit long-range electrostatics. PET-MAD's energies favour large dipoles more than r²SCAN's do, so it probably exaggerates differences between layers. The slab's free faces can set its gap. The melt's height is fixed by an assumed volume for each oxide, which the added thickness mostly repeats.", "note": "This is one small glass. Its step scatters from glass to glass by 0.6 to 1.2 V, depending on the layer, so only the mean of many is a prediction. A state's shares are as the DFT code divides it among the atoms, and another division would give other shares.", "zero_of_the_shifts": "The blank only adds HfO₂ to HfO₂, which should shift nothing, yet its vacuum step lies 0.26 ± 0.05 V from that of the stack with no layer, for an unknown cause. So the zero of these shifts is unsure by about that much, and those from the blank were mostly more negative than the measured ones.", "threshold_shift_of_all_cells_V": {"mean": -0.587, "standard_error": 0.08, "cells": 128, "mean_from_the_stack_with_no_layer": -0.322}, "r2SCAN": {"vacuum_step_hafnia_less_silica_eV": -0.63, "slab_gap_eV": 3.928, "highest_filled_state_shares": {"Si": 0.0, "O": 0.94, "Hf": 0.04, "Y": 0.02, "Sr": 0.0}, "lowest_empty_state_shares": {"Si": 0.35, "O": 0.6, "Hf": 0.0, "Y": 0.04, "Sr": 0.01}, "threshold_shift_V": -0.971, "largest_force_left_eV_per_angstrom": 0.043, "dopants": {"Sr": {"effective_coordination_number": 5.31, "oxygen_bond_angstrom": 2.516, "share_of_its_oxygens_on_Si": 0.73, "share_of_its_oxygens_on_Hf": 0.36}, "Y": {"effective_coordination_number": 5.39, "oxygen_bond_angstrom": 2.271, "share_of_its_oxygens_on_Si": 0.3, "share_of_its_oxygens_on_Hf": 0.67}}, "Si_O_Si_bridges": 42, "oxygens_on_one_Si": 12, "O_O_bonds": 0}, "structure_from_the_learned_potentials": {"cell_angstrom": [10.5, 10.5, 29.0], "elements": "Si Si Si Si O Si O O O O O O O O Si O Si O O O O Si Si O Si O Si Si O Si O Si O O Si O O Si Si O Si O O O Si O Si O O O O O O O O Si O O O Si O O O O O O Si O O O Si O O O O Hf Hf Hf O O Hf O Hf O Hf O O Hf O O Hf Hf O O Hf Hf O O Hf Hf O O O O Hf O O Hf O Hf O O Hf O O O O O O O Hf O O O O Hf Hf O O O O O Hf Hf O O O O O O O O Hf Hf O O Y O O O Y O Sr O Y O Y O Y Sr O O Y", "tags": "1011010101001010100110011001000000101001000111001101111100101101010111101222222221111221111221211111112211122121212122121112112122111222121222221111111111111111111", "positions_angstrom": [[6.381, 0.624, 11.211], [0.029, 0.477, 6.28], [5.452, 3.259, 12.114], [1.321, 0.919, 9.887], [0.359, 4.674, 5.641], [9.118, 2.054, 11.065], [9.82, 3.483, 7.663], [7.65, 1.378, 10.527], [0.684, 6.24, 7.851], [5.375, 0.02, 10.064], [0.181, 1.954, 5.629], [3.672, 9.9, 7.932], [9.474, 8.644, 12.679], [10.15, 7.222, 5.652], [4.202, 4.115, 9.527], [7.643, 7.976, 5.73], [10.25, 6.222, 9.118], [6.54, 6.491, 7.528], [8.519, 3.264, 5.36], [2.249, 0.59, 11.198], [0.783, 5.352, 15.806], [5.299, 6.483, 8.54], [2.772, 0.63, 7.331], [6.73, 4.196, 12.212], [8.713, 9.718, 11.688], [7.267, 3.893, 7.582], [9.726, 9.904, 8.801], [4.399, 4.9, 14.51], [4.418, 3.445, 8.031], [9.18, 8.419, 6.156], [9.658, 9.838, 5.481], [4.358, 3.107, 6.461], [4.987, 6.878, 5.449], [2.139, 1.494, 8.559], [0.46, 8.759, 13.405], [1.559, 10.446, 6.489], [3.938, 9.667, 12.926], [0.732, 6.16, 6.221], [6.57, 6.749, 5.94], [5.302, 8.041, 9.049], [3.713, 6.039, 6.112], [9.44, 8.628, 7.776], [3.912, 6.239, 7.716], [4.792, 3.092, 10.643], [4.439, 9.378, 9.323], [3.711, 8.628, 16.286], [8.556, 4.02, 8.537], [9.779, 0.637, 7.725], [5.766, 1.62, 12.368], [0.086, 6.463, 10.597], [2.232, 6.563, 5.719], [0.051, 1.863, 10.213], [5.346, 5.359, 9.66], [9.456, 0.587, 12.05], [8.689, 3.513, 10.074], [10.453, 5.828, 14.456], [7.074, 5.351, 5.289], [8.817, 5.601, 8.86], [9.203, 2.918, 12.449], [9.993, 3.36, 6.052], [4.333, 3.888, 13.19], [5.784, 5.669, 14.625], [3.708, 4.437, 5.764], [0.717, 9.944, 9.437], [3.584, 1.677, 6.372], [0.652, 7.396, 14.35], [7.146, 3.866, 5.958], [2.777, 4.64, 9.944], [3.343, 8.883, 10.418], [8.782, 9.47, 10.061], [2.841, 9.654, 11.774], [5.812, 2.971, 5.727], [1.223, 1.808, 15.957], [0.644, 6.596, 23.658], [7.647, 6.596, 23.651], [4.147, 10.477, 22.18], [5.896, 2.642, 23.281], [7.646, 10.479, 22.182], [5.896, 4.112, 21.888], [9.398, 6.64, 21.695], [9.395, 2.641, 23.287], [6.868, 8.367, 15.844], [2.189, 0.063, 15.85], [7.523, 1.609, 17.845], [2.324, 7.111, 15.968], [5.897, 6.64, 21.695], [9.397, 4.112, 21.897], [4.283, 4.466, 17.821], [1.159, 8.684, 16.637], [4.123, 5.336, 19.955], [9.259, 1.365, 19.528], [7.647, 5.227, 22.178], [7.642, 3.789, 23.708], [0.618, 5.373, 20.04], [0.646, 5.229, 22.183], [9.45, 6.566, 19.461], [5.525, 6.082, 17.791], [7.576, 5.958, 20.036], [0.693, 3.479, 16.884], [4.245, 9.399, 18.32], [6.492, 3.958, 16.958], [3.213, 6.058, 14.43], [2.393, 1.392, 21.698], [2.395, 9.365, 21.897], [8.197, 3.623, 17.892], [9.609, 0.228, 17.805], [2.745, 6.114, 17.613], [0.644, 10.479, 22.184], [5.898, 1.389, 21.698], [5.742, 6.846, 19.591], [2.392, 6.643, 21.7], [2.354, 3.522, 18.118], [4.146, 5.228, 22.179], [3.999, 0.667, 15.404], [4.148, 6.594, 23.653], [9.13, 8.262, 18.433], [9.395, 9.364, 21.892], [4.147, 3.787, 23.706], [4.241, 0.272, 19.99], [5.897, 9.361, 21.891], [6.147, 1.486, 19.522], [5.524, 0.326, 17.758], [4.729, 2.732, 18.753], [0.646, 1.346, 23.658], [10.224, 2.895, 18.614], [0.42, 9.368, 18.388], [2.396, 2.641, 23.284], [0.866, 7.828, 19.569], [7.645, 9.038, 23.708], [0.643, 9.039, 23.709], [0.577, 0.322, 19.986], [8.961, 5.513, 17.82], [2.324, 6.449, 19.621], [2.395, 7.891, 23.285], [4.147, 9.036, 23.707], [0.646, 3.789, 23.711], [8.842, 5.888, 14.48], [7.646, 1.346, 23.657], [7.658, 0.13, 20.04], [4.145, 1.345, 23.652], [2.396, 4.114, 21.894], [9.395, 1.392, 21.701], [5.896, 7.89, 23.281], [9.395, 7.89, 23.281], [0.776, 10.045, 14.328], [0.332, 5.106, 13.085], [5.685, 1.956, 16.242], [6.952, 0.589, 15.209], [2.401, 0.031, 17.945], [6.122, 8.572, 18.736], [7.574, 9.744, 17.434], [1.603, 8.647, 12.252], [2.233, 5.927, 11.807], [9.293, 3.24, 16.205], [8.716, 4.924, 12.15], [7.094, 9.829, 12.046], [5.465, 9.595, 14.574], [4.098, 3.952, 15.842], [2.554, 1.73, 19.44], [9.338, 1.453, 14.495], [3.798, 7.913, 19.591], [7.717, 2.891, 19.846], [7.196, 6.234, 16.06]]}, "structure_after_r2SCAN": {"cell_angstrom": [10.5, 10.5, 29.0], "elements": "Si Si Si Si O Si O O O O O O O O Si O Si O O O O Si Si O Si O Si Si O Si O Si O O Si O O Si Si O Si O O O Si O Si O O O O O O O O Si O O O Si O O O O O O Si O O O Si O O O O Hf Hf Hf O O Hf O Hf O Hf O O Hf O O Hf Hf O O Hf Hf O O Hf Hf O O O O Hf O O Hf O Hf O O Hf O O O O O O O Hf O O O O Hf Hf O O O O O Hf Hf O O O O O O O O Hf Hf O O Y O O O Y O Sr O Y O Y O Y Sr O O Y", "tags": "1011010101001010100110011001000000101001000111001101111100101101010111101222222221111221111221211111112211122121212122121112112122111222121222221111111111111111111", "positions_angstrom": [[6.276, 0.665, 11.123], [0.029, 0.477, 6.28], [5.322, 3.197, 12.018], [1.272, 0.956, 9.855], [0.359, 4.674, 5.641], [9.052, 2.069, 11.032], [9.82, 3.483, 7.663], [7.548, 1.433, 10.499], [0.684, 6.24, 7.851], [5.32, 0.048, 9.967], [0.181, 1.954, 5.629], [3.672, 9.9, 7.932], [9.29, 8.668, 12.575], [10.15, 7.222, 5.652], [4.174, 4.123, 9.495], [7.643, 7.976, 5.73], [10.159, 6.418, 9.038], [6.54, 6.491, 7.528], [8.519, 3.264, 5.36], [2.215, 0.655, 11.146], [0.74, 5.479, 15.492], [5.299, 6.483, 8.54], [2.772, 0.63, 7.331], [6.659, 4.015, 12.198], [8.565, 9.754, 11.602], [7.267, 3.893, 7.582], [9.726, 9.904, 8.801], [4.292, 5.066, 14.154], [4.418, 3.445, 8.031], [9.18, 8.419, 6.156], [9.658, 9.838, 5.481], [4.358, 3.107, 6.461], [4.987, 6.878, 5.449], [2.139, 1.494, 8.559], [0.312, 8.844, 13.175], [1.559, 10.446, 6.489], [3.647, 9.632, 12.93], [0.732, 6.16, 6.221], [6.57, 6.749, 5.94], [5.299, 8.035, 9.057], [3.713, 6.039, 6.112], [9.44, 8.628, 7.776], [3.912, 6.239, 7.716], [4.762, 3.017, 10.518], [4.416, 9.364, 9.299], [3.674, 8.829, 15.902], [8.556, 4.02, 8.537], [9.779, 0.637, 7.725], [5.565, 1.547, 12.307], [-0.006, 6.831, 10.469], [2.232, 6.563, 5.719], [-0.02, 1.864, 10.161], [5.337, 5.354, 9.655], [9.338, 0.6, 11.965], [8.632, 3.507, 10.052], [10.376, 5.936, 14.178], [7.074, 5.351, 5.289], [8.817, 5.601, 8.86], [9.184, 2.938, 12.398], [9.993, 3.36, 6.052], [4.176, 3.949, 12.932], [5.674, 5.849, 14.185], [3.708, 4.437, 5.764], [0.704, 9.952, 9.434], [3.584, 1.677, 6.372], [0.561, 7.49, 14.083], [7.146, 3.866, 5.958], [2.752, 4.658, 9.875], [3.312, 8.886, 10.382], [8.681, 9.527, 9.979], [2.689, 9.673, 11.673], [5.812, 2.971, 5.727], [1.202, 1.968, 15.561], [0.526, 6.777, 23.185], [7.53, 6.776, 23.178], [4.029, 10.658, 21.708], [5.779, 2.822, 22.808], [7.529, 10.66, 21.709], [5.779, 4.293, 21.415], [9.281, 6.821, 21.222], [9.278, 2.822, 22.815], [6.781, 8.519, 15.469], [2.207, 0.242, 15.406], [7.476, 1.828, 17.43], [2.294, 7.308, 15.574], [5.78, 6.82, 21.222], [9.28, 4.293, 21.424], [4.17, 4.648, 17.448], [1.127, 8.832, 16.242], [4.013, 5.519, 19.509], [9.162, 1.543, 19.054], [7.53, 5.408, 21.705], [7.525, 3.97, 23.235], [0.495, 5.571, 19.563], [0.529, 5.41, 21.711], [9.346, 6.783, 19.01], [5.407, 6.269, 17.344], [7.469, 6.11, 19.56], [0.648, 3.63, 16.492], [4.176, 9.588, 17.898], [6.46, 4.173, 16.521], [3.108, 6.211, 14.022], [2.276, 1.573, 21.225], [2.278, 9.546, 21.424], [8.127, 3.856, 17.513], [9.549, 0.431, 17.282], [2.672, 6.294, 17.192], [0.527, 10.66, 21.711], [5.781, 1.57, 21.225], [5.634, 7.03, 19.135], [2.275, 6.824, 21.227], [2.256, 3.73, 17.77], [4.029, 5.408, 21.706], [4.0, 0.906, 15.046], [4.031, 6.775, 23.181], [9.046, 8.48, 17.992], [9.278, 9.544, 21.419], [4.03, 3.967, 23.233], [4.136, 0.458, 19.546], [5.78, 9.542, 21.418], [6.058, 1.674, 19.089], [5.479, 0.506, 17.352], [4.654, 2.885, 18.27], [0.528, 1.527, 23.186], [10.146, 3.08, 18.223], [0.336, 9.561, 17.926], [2.279, 2.822, 22.811], [0.764, 8.034, 19.131], [7.528, 9.218, 23.236], [0.526, 9.22, 23.236], [0.475, 0.496, 19.516], [8.86, 5.755, 17.362], [2.2, 6.654, 19.165], [2.278, 8.072, 22.812], [4.03, 9.217, 23.235], [0.529, 3.97, 23.238], [8.763, 5.999, 14.186], [7.529, 1.527, 23.184], [7.56, 0.299, 19.566], [4.028, 1.525, 23.18], [2.279, 4.294, 21.422], [9.278, 1.573, 21.228], [5.779, 8.07, 22.808], [9.278, 8.071, 22.808], [0.68, 10.158, 14.021], [0.238, 5.195, 12.815], [5.675, 2.158, 15.858], [6.959, 0.723, 14.915], [2.337, 0.213, 17.493], [6.039, 8.745, 18.311], [7.497, 9.931, 17.022], [1.389, 8.712, 11.975], [2.12, 6.09, 11.59], [9.252, 3.444, 15.844], [8.57, 4.907, 12.09], [6.946, 9.847, 11.951], [5.456, 9.767, 14.247], [4.0, 4.157, 15.493], [2.444, 1.888, 18.995], [9.32, 1.485, 14.409], [3.7, 8.094, 19.139], [7.617, 3.074, 19.432], [7.068, 6.392, 15.682]]}, "run_times": ["melt and quench of 2 cells with the learned potential PET-MAD, 64 runs (163 atoms): 2,223 to 6,086 s each on 4 vCPUs (AMD EPYC, Intel Xeon).", "r²SCAN relaxation, 128 runs (163 atoms): 107 to 1,267 s each on 16 vCPUs (AMD EPYC, Intel Xeon).", "HSE06 single point, 4 runs (163 atoms): 440 to 743 s each on 16 vCPUs (AMD EPYC)."]}